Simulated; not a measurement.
{"formula": "C14H12F2N4O4", "space_group": "Cc", "property": "spin–orbit splittings at the band edges", "method": {"name": "r²SCAN with spin–orbit coupling", "program": "dft", "known_error": "In our tests on 11 semiconductors with no atom heavier than tellurium, r²SCAN's split-off energies were typically 5% under the measured ones (in Carrier and Wei, arXiv:cond-mat/0403409), while its gaps are usually too narrow, and its spin splittings have had only one test against measurement (Sakano et al., arXiv:1205.3005)."}, "notes": ["The bands, and so the gap, were made self-consistent with spin–orbit coupling, with no atom moved.", "Coordinates of k are in the reciprocal axes of the conventional cell.", "The remaining notes are on the crystal's structure and ground state.", "In a crystal of molecules, the gap in r²SCAN+rVV10 was typically 35 to 45% narrower than by G₀W₀ in our tests."], "values": {"r²SCAN_gap_without_the_coupling_eV": 3.62, "r²SCAN_gap_with_the_coupling_eV": 3.62, "valence_top_at": "near k = (0.5, 0.17, 0)", "conduction_bottom_at": "near k = (0.5, 0.17, 0)", "valence_spin_splitting_meV": 0, "valence_spin_splitting_coefficient_α_eV_Å": "under 0.05", "conduction_spin_splitting_meV": 0, "conduction_spin_splitting_coefficient_α_eV_Å": "under 0.05"}, "structure": {"cell": {"a": 7.716, "b": 30.606, "c": 6.342, "beta": 110.91}, "sites": [["C", "4a", 0, -0.0001, 0], ["C", "4a", 0.0099, 0.4223, 0.2569], ["C", "4a", 0.0224, 0.3253, 0.2881], ["C", "4a", 0.1903, 0.3537, 0.3531], ["C", "4a", 0.1885, 0.493, 0.3551], ["C", "4a", 0.1914, 0.0639, 0.0866], ["C", "4a", 0.2187, 0.2318, 0.6711], ["C", "4a", 0.2452, 0.2019, 0.8453], ["C", "4a", 0.3043, 0.4385, 0.9083], ["C", "4a", 0.3412, 0.234, 0.5554], ["C", "4a", 0.3955, 0.174, 0.8987], ["C", "4a", 0.4147, 0.3657, 0.9535], ["C", "4a", 0.4903, 0.2056, 0.6177], ["C", "4a", 0.4845, 0.4547, 0.9912], ["H", "4a", 0.1075, 0.0655, 0.5463], ["H", "4a", 0.1011, 0.2538, 0.6256], ["H", "4a", 0.1199, 0.0782, 0.19], ["H", "4a", 0.1374, 0.0772, 0.9163], ["H", "4a", 0.1508, 0.1995, 0.9366], ["H", "4a", 0.2903, 0.4166, 0.4102], ["H", "4a", 0.325, 0.2577, 0.4231], ["H", "4a", 0.3399, 0.0693, 0.1633], ["H", "4a", 0.3509, 0.3336, 0.9231], ["H", "4a", 0.4102, 0.0162, 0.7092], ["H", "4a", 0.4982, 0.3692, 0.132], ["H", "4a", 0.5009, 0.3701, 0.851], ["O", "4a", 0.1708, 0.0169, 0.0796], ["O", "4a", 0.2629, 0.3961, 0.8886], ["O", "4a", 0.3457, 0.3379, 0.4109], ["O", "4a", 0.3571, 0.0936, 0.6607], ["N", "4a", 0.0313, 0.4671, 0.2781], ["N", "4a", 0.1546, 0.4644, 0.8394], ["N", "4a", 0.1705, 0.3983, 0.3515], ["N", "4a", 0.3544, 0.4734, 0.4336], ["F", "4a", 0.1086, 0.2927, 0.0051], ["F", "4a", 0.4233, 0.1452, 0.067]], "relaxed_in": "r²SCAN+rVV10", "starting_structure": "a measured one from the Crystallography Open Database"}, "ground_state": {"method": "r²SCAN+rVV10", "program": "dft", "energy_above_hull_meV_per_atom": 269, "magnetic_order": "none"}, "notes_on_the_results": {"notes": ["Without the coupling, neither edge is a threefold level that lies clear of the other bands, so no split-off energy is given.", "Spins at the valence edge: the band's two branches lie within 1 meV of each other. Near the zone-boundary point k = (0.5, 0.5, 0) they have no splitting that is linear in k, or one with a coefficient under 0.05 eV Å.", "Spins at the conduction edge: the band's two branches lie within 1 meV of each other. Near the zone-boundary point k = (0.5, 0.5, 0) they have no splitting that is linear in k, or one with a coefficient under 0.05 eV Å.", "The remaining notes are on the crystal's structure and ground state.", "Its volume ends 7% smaller than in the measured structure from which it began. The calculation leaves out thermal and zero-point expansion."]}, "run_times": {"this_property": ["r²SCAN single point, 2 runs (72 atoms): 12 s (15 k-points) and 60 s (60 k-points) on 16 vCPUs (Intel Xeon).", "r²SCAN single point with band energies, 2 runs (72 atoms, 15 k-points): 29 s (bands at 20 k-points) and 66 s (bands at 54 k-points) on 16 vCPUs (Intel Xeon).", "r²SCAN+SOC single point with band energies (72 atoms, 15 k-points, with a search for the band edges over many further k-points): 4.8 min on 16 vCPUs (Intel Xeon).", "Together these used 2.0 vCPU-hours."]}}